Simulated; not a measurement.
{"title": "Selective deposition: H₂ [hydrogen] on what Ru(dmbd)(CO)₃ [tricarbonyl(2,3-dimethylbutadiene)ruthenium] leaves on hydroxylated monoclinic ZrO₂(-111), with 4.5 bridging OH per nm²", "notation": "A star marks what is bound to the surface. ·H marks a molecule or ligand that has taken up a hydrogen. dmbd is 2,3-dimethylbutadiene and CO is carbonyl. Where an atom is called the face's, it may be the fragment's.", "series": [{"series": "Selective deposition: H₂ [hydrogen] on what Ru(dmbd)(CO)₃ [tricarbonyl(2,3-dimethylbutadiene)ruthenium] leaves on each surface", "what_changes": "the surface"}, {"series": "Selective deposition: H₂ [hydrogen] on what each precursor leaves on hydroxylated monoclinic ZrO₂(-111), with 4.5 bridging OH per nm²", "what_changes": "the precursor"}, {"series": "Selective deposition: each co-reactant on what Ru(dmbd)(CO)₃ [tricarbonyl(2,3-dimethylbutadiene)ruthenium] leaves on hydroxylated monoclinic ZrO₂(-111), with 4.5 bridging OH per nm²", "what_changes": "the co-reactant"}], "method": {"slab": "The slab was cut from the bulk crystal, with 3 trilayers, of which the lowest is held. Water was split on it, at places that were sought with the learned potential PET-MAD and ranked in r²SCAN+rVV10. Its back has the same ending, which is held too. It carries the product of the fastest first reaction that was found, Ru(dmbd)(CO)₃ → Ru(dmbd)(CO)₂* + CO. For this record DFT relaxed all but the 45 held atoms of the slab's 147 (RuZr₃₆C₈H₂₂O₈₀), in a periodic cell of 11.97 by 12.18 Å at 114° (1.33 nm²) that is 30 Å high.", "dft": "Plane-wave PAW DFT, with a cutoff of 540 eV (around which the plane waves fade out), the Γ point alone, Gaussian smearing of 0.01 eV and a dipole correction. Each gas is one molecule in a box, at the same cutoff. Structures were converged on r²SCAN+rVV10's own forces, to 0.03 eV/Å unless a doubt says otherwise, by our optimiser, in which a learned potential only chooses the next point. Each energy is then a single point with a search for lower electronic states, magnetic ones included. The values in HSE06-D3(BJ), optB88-vdW, rev-vdW-DF2 and ωB97M-V are such single points on r²SCAN+rVV10's structures, and not those methods' own minima or saddles.", "search_for_poses": "The bound state is the lowest unreacted one that the searches for reactions met, so only places near the reacting sites were tried.", "search_for_reactions": "The sorts of reaction were chosen by rule, from the molecule's groups and the face's sites. Each was searched with the potential PET-MAD (PET-MAD-S 1.6, learned from r²SCAN without spin), with D3(BJ) added, from many docked starts at a few sites of each kind, by climbing from half-made bonds and by driving them. A second search with a learned potential proposed further paths. DFT followed the likeliest paths of the likeliest sorts, going by their tops and by how firmly their products are held. A product is its own path's, and a lower one may lie at another site. A saddle has a negative curvature in DFT, and was followed down on both sides. No barrier was searched for between the gas, the bound state and a path's own start. A lower path, or another reaction altogether, may exist.", "warnings": "The optimiser's points go through the program's interface for dynamics, which can warn of a trajectory's energy whenever the search jumps to an unrelated structure. A real change of electronic state at a given structure shows against its single point, and is then listed as a doubt.", "states": "All of these are r²SCAN+rVV10's, unless a key names another method. An atom's number is its place in the cell, and a bonded neighbour is any atom within about 1.3 times the sum of the covalent radii, which at a saddle can be a mere contact. Energies count from the surface before the step, with any arriving gas far away. An imaginary wavenumber is from DFT's curvature along a direction that the optimiser's model gave, so its size is a lower limit. A slab's gap and edges are those of the whole thin slab at its k-points, surface states and underside included, so they aren't the material's own. Where a molecule has no bound empty level, its LUMO is a state of its box. The dipole is the whole cell's, and is positive where its positive end is on top. Lists of vibrations hold the other atoms still, and so can give a smaller imaginary one. Positions are those of the molecule and the atoms that hold it, with the vacuum along +z."}, "known_errors": ["This method's transition states missed our check against measurements: r²SCAN+rVV10 put 18 of 19, mostly of small molecules on silicon and metals, lower against the gas than experiments do, and was off by 0.38 eV on average (76% of their mean size, or 3.7 decades in a rate at 250 °C), and rev-vdW-DF2 by 0.30 eV (59%). A second check judged r²SCAN+rVV10's mean errors by pass marks that we fixed beforehand. Its measurements are mostly of small molecules, and its desorptions mostly of weakly bound ones, near 200 K. The 55 free-energy barriers to desorption from metals were 22% off, mostly too high, which passes, but is no better than guessing one value for all (rev-vdW-DF2 was 30% off, mostly too low, and misses). Without Au and Ag r²SCAN+rVV10's error is 32%, which would miss. The 31 on bare oxides and graphite were 18% off, which passes (rev-vdW-DF2 was 29% off, and misses). The 20 prefactors of desorption were 1.5 decades off, mostly too high, which only just passes, but is no better than guessing one value for all. The 16 free-energy barriers to a first reaction on metals were 26% off, mostly too low, which misses (rev-vdW-DF2 was 26% off, mostly too low, and misses). The 14 free-energy barriers to a layer's decomposition on metals were 51% off, mostly too high, which misses, and is no better than guessing one value for all (rev-vdW-DF2 was 50% off, and misses). The worst was four times too high, in a perfect layer that left its fragments no free site, and 3 more layers gave no value. The 10 chances that a precursor reacts at a collision were 4.2 decades off, too high in 8, which misses, and is no better than guessing one value for all (rev-vdW-DF2 was 4.0 decades off, too high in 8, and misses). About half of those references are our estimates from the dose that saturates a face, whereas the calculation is for its best site. The 12 chances that H₂ or CH₄ reacts at a collision with a metal were 1.6 decades off, too high in 12, which passes (rev-vdW-DF2 was 1.0 decades off, too high in 10, and passes). The 43 full layers' densities were 27% off, which misses. On metals the outcome was right for 42 of 43 molecules that react on heating, and 18 of 27 that leave whole, which misses. Another 5 of its slowest cases hadn't ended. No rate was checked for a precursor of Mo, Ru or Hf, on a native oxide, or for any precursor on a layer.", "In r²SCAN+rVV10, 39 bound states moved by 0.02 eV on average (1% of the binding), and by 0.2 eV at most. The tops of 34 fastest reactions moved by 0.11 eV (11% of the barrier): four were lower by 0.1 to 0.5 eV, and three were higher, the worst by 0.8 and 1.2 eV. Once a slower reaction's top fell by 0.5 eV, which made it the fastest. Both searches share their potentials and their rules for sites, so they can miss the same path.", "Outside the rates, energies are electronic ones, extrapolated to no smearing, with no zero-point, thermal or entropy terms and no spin–orbit coupling. They hold for this slab and coverage, and the slab's size wasn't varied for this case.", "The face is one ideal slab, without steps, defects or impurities other than any that its description names, and it carries one such molecule in each cell.", "These are calculated steps on ideal slabs, and no forecast of whether or where a film grows, even where the methods agree. A rule that we built on such steps called 22 of 50 published cases of selective deposition rightly (44%), where always saying “no selectivity” gets 25."], "doubts": ["Some of these results are doubtful; see the notes after them."], "binding": {"value": {"quantity": "adsorption energy, which is negative where it binds. With its sign turned it's the barrier to desorption, if none lies in the way of adsorption", "eV": {"r²SCAN+rVV10": -0.2, "HSE06-D3(BJ)": -0.21, "optB88-vdW": -0.2, "rev-vdW-DF2": -0.16, "ωB97M-V": -0.22}, "agreement": "The slab's 5 methods with dispersion agree on the sign, and span 0.06 eV, or 30% of r²SCAN+rVV10's value."}, "held_by": "no bond or hydrogen bond, going by distances", "shortest_distances_Å": {"its H to the face's Zr": 2.59}, "states": {"the surface alone": {"bonded_neighbours_Å": {"Zr101": "O80 1.98, O106 2.04, O95 2.09, O112 2.11, O110 2.22, O90 2.33"}, "bader_charges_e": {"Zr101": 2.64}, "gap_eV": {"r²SCAN+rVV10": 3.34, "HSE06-D3(BJ)": 4.16}, "band_edges_from_the_vacuum_eV": {"r²SCAN+rVV10": {"highest_filled": -5.49, "lowest_empty": -2.15}, "HSE06-D3(BJ)": {"highest_filled": -5.93, "lowest_empty": -1.77}}, "dipole_e_Å": 0.01}, "the free molecule": {"bonded_neighbours_Å": {"H148": "H149 0.74", "H149": "H148 0.74"}, "bader_charges_e": {"H148": 0.0, "H149": 0.0}, "homo_lumo_gap_eV": {"r²SCAN+rVV10": 10.91, "HSE06-D3(BJ)": 11.49}}, "the bound molecule": {"bonded_neighbours_Å": {"Zr101": "O80 1.98, O106 2.04, O95 2.09, O112 2.11, O110 2.23, O90 2.33", "H148": "H149 0.75", "H149": "H148 0.75"}, "bader_charges_e": {"Zr101": 2.64, "H148": 0.02, "H149": -0.01, "sum over the atoms from the gas": 0.0}, "gap_eV": {"r²SCAN+rVV10": 3.36, "HSE06-D3(BJ)": 4.18}, "dipole_e_Å": 0.04}}, "vibrations": {"method": "r²SCAN+rVV10, harmonic, with imaginary wavenumbers written as negative", "moving_atoms": "H2", "zero_point_energy_less_the_reactants_eV": 0.1, "wavenumbers_per_cm": [4271, 726, 338, 295, 212, 160]}, "positions_Å": "O80 -0.44 13.99 12.45; O90 -2.54 14.86 13.70; O95 1.61 15.00 14.23; Zr101 -0.37 14.37 14.40; O106 -0.78 16.34 14.74; O110 0.91 12.61 14.90; O112 -1.65 12.86 15.11; H148 0.06 15.05 16.86; H149 0.09 14.30 16.95"}, "reactions": [{"sort": "displacement of the whole fragment from the face", "equation": "Ru(dmbd)(CO)₂* + H₂ → Ru(dmbd)(CO)₂(H₂), which leaves the face", "reacting_bonds": {"where_the_path's_search_began": "at the grafted Ru", "bonds_to_form": ["Ru127–H149"], "bonds_to_break": ["Ru127–O115"], "pairs_that_the_search_drew_together": ["Ru127–H148"], "bonds_free_to_break_or_stay": ["H148–H149"]}, "outcome": "One saddle was found on the path.", "values": [{"quantity": "barrier, from the bound molecule to the highest saddle", "eV": {"r²SCAN+rVV10": 0.81, "HSE06-D3(BJ)": 0.82, "optB88-vdW": 0.73, "rev-vdW-DF2": 0.71, "ωB97M-V": 0.78}, "agreement": "The slab's 5 methods with dispersion span 0.11 eV, or 14% of r²SCAN+rVV10's value."}, {"quantity": "energy of the highest saddle, from the reactants apart", "eV": {"r²SCAN+rVV10": 0.61, "HSE06-D3(BJ)": 0.6, "optB88-vdW": 0.53, "rev-vdW-DF2": 0.54, "ωB97M-V": 0.56}, "agreement": "The slab's 5 methods with dispersion agree on the sign, and span 0.08 eV, or 13% of r²SCAN+rVV10's value."}, {"quantity": "reaction energy with all the products on the surface, from the reactants apart", "eV": {"r²SCAN+rVV10": 0.14, "HSE06-D3(BJ)": 0.08, "optB88-vdW": 0.17, "rev-vdW-DF2": 0.07, "ωB97M-V": 0.03}, "agreement": "The slab's 5 methods with dispersion agree on the sign, and span 0.14 eV, or 100% of r²SCAN+rVV10's value."}, {"quantity": "reaction energy with the by-product in the gas, from the reactants apart", "eV": {"r²SCAN+rVV10": 0.83, "HSE06-D3(BJ)": 0.85, "optB88-vdW": 0.89, "rev-vdW-DF2": 0.6, "ωB97M-V": 0.72}, "agreement": "The slab's 5 methods with dispersion agree on the sign, and span 0.29 eV, or 35% of r²SCAN+rVV10's value."}, {"quantity": "desorption energy of the by-product, which includes the surface's relaxation afterwards, with no barrier searched for", "eV": {"r²SCAN+rVV10": 0.69, "HSE06-D3(BJ)": 0.77, "optB88-vdW": 0.72, "rev-vdW-DF2": 0.53, "ωB97M-V": 0.69}, "agreement": "The slab's 5 methods with dispersion agree on the sign, and span 0.24 eV, or 35% of r²SCAN+rVV10's value."}], "states": [{"state": "the path's start", "is": "a minimum", "energy_eV": -0.2, "lengths_Å": {"Ru127–H149": 4.62, "Ru127–O115": 2.21, "Ru127–H148": 5.37, "H148–H149": 0.75}, "bonded_neighbours_Å": {"O115": "H121 0.98, Ru127 2.21, Zr92 2.25, Zr105 2.29", "Ru127": "C146 1.86, C144 1.89, C133 2.13, C128 2.20, C131 2.23, C129 2.23, O115 2.21", "H148": "H149 0.75", "H149": "H148 0.75"}, "bader_charges_e": {"O115": -1.28, "Ru127": 0.89, "H148": 0.02, "H149": -0.01, "sum over the atoms from the gas": 0.0}, "gap_eV": {"r²SCAN+rVV10": 3.36, "HSE06-D3(BJ)": 4.18}, "dipole_e_Å": 0.04}, {"state": "the saddle", "is": "a saddle", "energy_eV": 0.61, "lengths_Å": {"Ru127–H149": 2.2, "Ru127–O115": 3.1, "Ru127–H148": 2.69, "H148–H149": 0.76}, "angles_deg": {"O115–Ru127–H149": 66, "H148–H149–Ru127": 123}, "imaginary_wavenumber_per_cm": 135, "bonded_neighbours_Å": {"O115": "H121 0.96, Zr92 2.21, Zr105 2.23", "Ru127": "C146 1.86, C144 1.88, C133 2.10, C131 2.20, C128 2.24, C129 2.25", "H148": "H149 0.76", "H149": "H148 0.76"}, "bader_charges_e": {"O115": -1.27, "Ru127": 0.8, "H148": 0.01, "H149": -0.02}, "gap_eV": {"r²SCAN+rVV10": 2.77, "HSE06-D3(BJ)": 3.63}, "dipole_e_Å": 0.36}, {"state": "the path's end", "is": "a minimum", "energy_eV": 0.14, "lengths_Å": {"Ru127–H149": 1.78, "Ru127–O115": 3.75, "Ru127–H148": 1.78, "H148–H149": 0.85}, "bonded_neighbours_Å": {"O115": "H121 0.96, Zr92 2.23, Zr105 2.23", "Ru127": "H148 1.78, H149 1.78, C146 1.88, C144 1.89, C133 2.14, C131 2.20, C128 2.22, C129 2.23", "H148": "H149 0.85, Ru127 1.78", "H149": "H148 0.85, Ru127 1.78"}, "bader_charges_e": {"O115": -1.27, "Ru127": 0.8, "H148": 0.02, "H149": -0.03}, "gap_eV": {"r²SCAN+rVV10": 3.97, "HSE06-D3(BJ)": 4.79}, "dipole_e_Å": 0.38}, {"state": "the surface after the step", "is": "a minimum", "bonded_neighbours_Å": {"O115": "H121 0.96, Zr92 2.22, Zr105 2.22"}, "bader_charges_e": {"O115": -1.28}, "gap_eV": {"r²SCAN+rVV10": 4.43, "HSE06-D3(BJ)": 5.56}, "band_edges_from_the_vacuum_eV": {"r²SCAN+rVV10": {"highest_filled": -6.52, "lowest_empty": -2.09}, "HSE06-D3(BJ)": {"highest_filled": -7.23, "lowest_empty": -1.67}}, "dipole_e_Å": 0.0}, {"state": "the leaving gas", "is": "a molecule of RuC₈H₁₂O₂", "lengths_Å": {"Ru127–H149": 1.76, "Ru127–H148": 1.77, "H148–H149": 0.87}, "bonded_neighbours_Å": {"Ru127": "H149 1.76, H148 1.77, C144 1.89, C146 1.91, C133 2.14, C131 2.20, C128 2.21, C129 2.22", "H148": "H149 0.87, Ru127 1.77", "H149": "H148 0.87, Ru127 1.76"}, "bader_charges_e": {"Ru127": 0.77, "H148": -0.01, "H149": -0.02}, "homo_lumo_gap_eV": {"r²SCAN+rVV10": 4.29, "HSE06-D3(BJ)": 5.14}}], "vibrations_at_its_top": {"method": "r²SCAN+rVV10, harmonic, with imaginary wavenumbers written as negative", "moving_atoms": "C8H13O3Ru", "zero_point_energy_less_the_reactants_eV": 0.03, "wavenumbers_per_cm": [4028, 3793, 3186, 3162, 3122, 3114, 3101, 3083, 3080, 3079, 3019, 3010, 2035, 1929, 1513, 1508, 1495, 1486, 1473, 1467, 1443, 1406, 1396, 1350, 1268, 1201, 1051, 1035, 1023, 1012, 1000, 996, 922, 897, 839, 794, 765, 729, 628, 593, 577, 544, 540, 525, 515, 503, 482, 458, 456, 450, 432, 409, 398, 381, 378, 334, 321, 317, 233, 224, 197, 183, 153, 150, 143, 116, 105, 93, 64, 58, 46, 33, 24, 13, -160]}, "positions_Å": {"the saddle": "Zr92 2.20 9.18 14.00; Zr102 -1.05 6.97 14.44; Zr105 -0.69 10.96 14.76; O115 1.08 10.00 15.73; H121 1.62 10.67 16.16; Ru127 0.19 9.53 18.66; C128 2.40 9.11 18.63; C129 2.17 10.23 19.48; C130 2.81 11.55 19.15; C131 1.21 10.10 20.52; C132 0.87 11.20 21.48; C133 0.56 8.81 20.59; H134 3.01 9.28 17.75; H135 2.46 8.11 19.03; H136 3.10 11.59 18.10; H137 2.17 12.40 19.36; H138 3.72 11.66 19.73; H139 0.93 12.19 21.04; H140 1.55 11.18 22.34; H141 -0.14 11.07 21.87; H142 -0.28 8.73 21.28; H143 1.15 7.90 20.56; C144 -1.58 9.95 19.12; O145 -2.66 10.16 19.46; C146 -0.31 8.11 17.56; O147 -0.61 7.18 16.93; H148 0.31 11.91 17.42; H149 -0.13 11.58 17.94", "the surface after the step": "Zr92 2.20 9.19 14.02; Zr105 -0.68 10.95 14.79; O115 1.06 9.97 15.76; H121 1.57 10.60 16.29"}}, {"sort": "displacement of the fragment's CO", "equation": "Ru(dmbd)(CO)₂* + H₂ → Ru(dmbd)(CO)(H₂)* + CO", "reacting_bonds": {"where_the_path's_search_began": "at the grafted Ru", "bonds_to_form": ["Ru127–H149"], "bonds_to_break": ["Ru127–C144"], "pairs_that_the_search_drew_together": ["Ru127–H148"], "bonds_free_to_break_or_stay": ["H148–H149"]}, "outcome": "One saddle was found on the path.", "values": [{"quantity": "barrier, from the bound molecule to the highest saddle", "eV": {"r²SCAN+rVV10": 1.81, "HSE06-D3(BJ)": 1.91, "optB88-vdW": 1.73, "rev-vdW-DF2": 1.77, "ωB97M-V": 1.8}, "agreement": "The slab's 5 methods with dispersion span 0.18 eV, or 10% of r²SCAN+rVV10's value."}, {"quantity": "energy of the highest saddle, from the reactants apart", "eV": {"r²SCAN+rVV10": 1.61, "HSE06-D3(BJ)": 1.69, "optB88-vdW": 1.53, "rev-vdW-DF2": 1.61, "ωB97M-V": 1.59}, "agreement": "The slab's 5 methods with dispersion agree on the sign, and span 0.16 eV, or 10% of r²SCAN+rVV10's value."}, {"quantity": "reaction energy with all the products on the surface, from the reactants apart", "eV": {"r²SCAN+rVV10": 1.23, "HSE06-D3(BJ)": 1.15, "optB88-vdW": 1.27, "rev-vdW-DF2": 1.3, "ωB97M-V": 0.96}, "agreement": "The slab's 5 methods with dispersion agree on the sign, and span 0.34 eV, or 28% of r²SCAN+rVV10's value."}, {"quantity": "reaction energy with the by-product in the gas, from the reactants apart", "eV": {"r²SCAN+rVV10": 1.37, "HSE06-D3(BJ)": 1.23, "optB88-vdW": 1.41, "rev-vdW-DF2": 1.37, "ωB97M-V": 0.99}, "agreement": "The slab's 5 methods with dispersion agree on the sign, and span 0.42 eV, or 31% of r²SCAN+rVV10's value."}, {"quantity": "desorption energy of the by-product, which includes the surface's relaxation afterwards, with no barrier searched for", "eV": {"r²SCAN+rVV10": 0.14, "HSE06-D3(BJ)": 0.08, "optB88-vdW": 0.14, "rev-vdW-DF2": 0.07, "ωB97M-V": 0.03}, "agreement": "The slab's 5 methods with dispersion agree on the sign, and span 0.11 eV, or 79% of r²SCAN+rVV10's value."}], "states": [{"state": "the saddle", "is": "a saddle", "energy_eV": 1.61, "lengths_Å": {"Ru127–H149": 2.28, "Ru127–C144": 2.44, "Ru127–H148": 2.56, "H148–H149": 0.76}, "angles_deg": {"C144–Ru127–H149": 69, "H148–H149–Ru127": 103}, "imaginary_wavenumber_per_cm": 227, "bonded_neighbours_Å": {"Ru127": "C146 1.85, C128 2.07, C133 2.10, C129 2.22, C131 2.25, C144 2.44, O115 2.34", "C144": "O145 1.15, Ru127 2.44, Zr105 2.55", "H148": "H149 0.76", "H149": "H148 0.76"}, "bader_charges_e": {"Ru127": 0.81, "C144": 0.97, "H148": 0.05, "H149": -0.04}, "gap_eV": {"r²SCAN+rVV10": 2.04, "HSE06-D3(BJ)": 3.0}, "dipole_e_Å": 0.24, "other_bonds_since_the_reactants": "Zr105–C144 formed"}, {"state": "the path's end", "is": "a minimum", "energy_eV": 1.23, "lengths_Å": {"Ru127–H149": 1.71, "Ru127–C144": 3.23, "Ru127–H148": 1.75, "H148–H149": 0.87}, "bonded_neighbours_Å": {"Ru127": "H149 1.71, H148 1.75, C146 1.83, C133 2.11, C128 2.15, C131 2.23, C129 2.24, O115 2.32", "C144": "O145 1.13, Zr105 2.57", "H148": "H149 0.87, Ru127 1.75", "H149": "H148 0.87, Ru127 1.71"}, "bader_charges_e": {"Ru127": 0.8, "C144": 1.12, "H148": -0.03, "H149": 0.0}, "gap_eV": {"r²SCAN+rVV10": 3.07, "HSE06-D3(BJ)": 3.9}, "dipole_e_Å": 0.16, "other_bonds_since_the_reactants": "Zr105–C144 formed"}, {"state": "the surface after the step", "is": "a minimum", "lengths_Å": {"Ru127–H149": 1.69, "Ru127–H148": 1.74, "H148–H149": 0.91}, "bonded_neighbours_Å": {"Ru127": "H149 1.69, H148 1.74, C146 1.83, C133 2.13, C128 2.16, C131 2.22, C129 2.23, O115 2.22", "H148": "H149 0.91, Ru127 1.74", "H149": "H148 0.91, Ru127 1.69"}, "bader_charges_e": {"Ru127": 0.81, "H148": -0.1, "H149": 0.01}, "gap_eV": {"r²SCAN+rVV10": 3.47, "HSE06-D3(BJ)": 4.28}, "band_edges_from_the_vacuum_eV": {"r²SCAN+rVV10": {"highest_filled": -5.43, "lowest_empty": -1.96}, "HSE06-D3(BJ)": {"highest_filled": -5.87, "lowest_empty": -1.6}}, "dipole_e_Å": 0.11}]}], "other_sorts_that_were_searched": [{"sort": "transfer of its hydrogen to the fragment's dmbd", "equation": "Ru(dmbd)(CO)₂* + H₂ → RuH(CO)₂(dmbd·H)*", "outcome": "DFT followed it, but its top, its product or its rate was unsound, so its values are left out. As calculated it wasn't clearly faster than those that are given, though it might be."}], "rates": {"about": "Rates are by transition-state theory, from each named method's energies on r²SCAN+rVV10's structures, with a value for each temperature. The spread is the range of the methods' logarithms. rev-vdW-DF2 and optB88-vdW are close kin, so their agreement shows little. Gases are ideal, with their translation, rigid rotation, symmetry number and spin. Calculated vibrations are r²SCAN+rVV10's harmonic ones, of the whole molecule and of the surface's light atoms that it engages. A small imaginary one counts as real, and any under 50 cm⁻¹ is raised to that. Every site is taken to cover 0.2 nm², to match the calculated one, to ignore its neighbours and to trap each molecule that strikes it while it's empty. Desorption follows from that by detailed balance. “At once” marks a constant over kT/h, about 10¹³ s⁻¹, where this theory fails and no spread is given. A reaction's rate is how fast an unreacted site is converted for good, if that were its only reaction. A product can fall back until its by-product leaves, or until a further step uses it up, which is assumed to take a second. Only the time that a site spends unreacted is counted, so a rate can exceed that step's. The rate includes the wait for a molecule, so it can't exceed the collisions, and methods that all reach that limit may still differ on the barrier. Tunnelling, other conformers and a weakly bound molecule's free gliding are left out, so the spread isn't the whole error. These are single steps on an ideal face, and not rates of growth.", "celsius": [150, 250, 350, 450], "gas_pressure_Pa": 10, "log10_collisions_with_a_site_per_second": [5.3, 5.2, 5.2, 5.1], "the_whole_molecule": {"vibrations": "calculated", "entropy_of_adsorption_J_per_mol_K_at_250_C_and_1_bar": -95, "desorption": {"log10_prefactor_per_second_at_250_C": 14.0, "arrhenius_activation_energy_eV_at_250_C": {"r²SCAN+rVV10": 0.1, "HSE06-D3(BJ)": 0.11, "ωB97M-V": 0.12}, "log10_rate_constant_per_second": {"r²SCAN+rVV10": [12.8, 13.0, "at once", "at once"], "rev-vdW-DF2": ["at once", "at once", "at once", "at once"], "optB88-vdW": [12.8, "at once", "at once", "at once"], "HSE06-D3(BJ)": [12.6, 12.9, 13.1, 13.2], "ωB97M-V": [12.6, 12.9, 13.0, 13.1]}}, "log10_share_of_sites_taken_if_it_did_not_react": {"r²SCAN+rVV10": [-7.5, -7.8, -8.0, -8.1], "rev-vdW-DF2": [-8.0, -8.2, -8.3, -8.4], "optB88-vdW": [-7.6, -7.8, -8.0, -8.1], "HSE06-D3(BJ)": [-7.4, -7.7, -7.9, -8.0], "ωB97M-V": [-7.3, -7.6, -7.9, -8.0], "spread": [0.7, 0.6, 0.4, 0.4]}}, "reactions": [{"equation": "Ru(dmbd)(CO)₂* + H₂ → Ru(dmbd)(CO)₂(H₂), which leaves the face", "vibrations": "calculated", "over_its_transition_state_from_the_bound_molecule": {"log10_prefactor_per_second_at_250_C": 13.7, "arrhenius_activation_energy_eV_at_250_C": {"r²SCAN+rVV10": 0.79, "rev-vdW-DF2": 0.69, "optB88-vdW": 0.71, "HSE06-D3(BJ)": 0.8, "ωB97M-V": 0.76}, "log10_rate_constant_per_second": {"r²SCAN+rVV10": [4.4, 6.2, 7.4, 8.3], "rev-vdW-DF2": [5.6, 7.1, 8.2, 9.0], "optB88-vdW": [5.3, 6.9, 8.0, 8.8], "HSE06-D3(BJ)": [4.2, 6.0, 7.3, 8.2], "ωB97M-V": [4.7, 6.4, 7.6, 8.4], "spread": [1.4, 1.1, 0.9, 0.8]}}, "log10_reverse_rate_constant_per_second": {"r²SCAN+rVV10": [8.4, 9.4, 10.1, 10.6], "rev-vdW-DF2": [8.4, 9.4, 10.1, 10.6], "optB88-vdW": [9.6, 10.4, 10.9, 11.3], "HSE06-D3(BJ)": [7.8, 8.9, 9.7, 10.2], "ωB97M-V": [7.6, 8.8, 9.6, 10.1], "spread": [2.0, 1.6, 1.3, 1.2]}, "desorption_of_its_by_product": {"log10_prefactor_per_second_at_250_C": 17.7, "arrhenius_activation_energy_eV_at_250_C": {"r²SCAN+rVV10": 0.58, "optB88-vdW": 0.6, "HSE06-D3(BJ)": 0.66, "ωB97M-V": 0.58}, "log10_rate_constant_per_second": {"r²SCAN+rVV10": [10.8, 12.2, 13.0, "at once"], "rev-vdW-DF2": [12.7, "at once", "at once", "at once"], "optB88-vdW": [10.5, 11.9, 12.8, "at once"], "HSE06-D3(BJ)": [9.9, 11.4, 12.4, 13.1], "ωB97M-V": [10.8, 12.1, 13.0, "at once"], "spread": [2.8, null, null, null]}}, "log10_chance_that_a_colliding_molecule_reacts_before_it_leaves": {"r²SCAN+rVV10": [-8.4, -6.9, -5.8, -5.0], "rev-vdW-DF2": [-7.6, -6.2, -5.3, -4.5], "optB88-vdW": [-7.6, -6.2, -5.2, -4.5], "HSE06-D3(BJ)": [-8.4, -6.8, -5.8, -5.0], "ωB97M-V": [-7.9, -6.4, -5.4, -4.7], "spread": [0.8, 0.7, 0.6, 0.5]}, "log10_rate_per_site_per_second_if_it_were_the_only_reaction": {"r²SCAN+rVV10": [-3.2, -1.7, -0.6, 0.1], "rev-vdW-DF2": [-2.4, -1.0, -0.1, 0.6], "optB88-vdW": [-2.3, -1.0, 0.0, 0.7], "HSE06-D3(BJ)": [-3.1, -1.6, -0.6, 0.2], "ωB97M-V": [-2.6, -1.2, -0.3, 0.4], "spread": [0.9, 0.7, 0.6, 0.6]}}, {"equation": "Ru(dmbd)(CO)₂* + H₂ → Ru(dmbd)(CO)(H₂)* + CO", "vibrations": "calculated", "over_its_transition_state_from_the_bound_molecule": {"log10_prefactor_per_second_at_250_C": 12.8, "log10_rate_constant_per_second": {"r²SCAN+rVV10": [-8.4, -4.4, -1.6, 0.4], "rev-vdW-DF2": [-8.0, -4.0, -1.3, 0.7], "optB88-vdW": [-7.5, -3.6, -1.0, 1.0], "HSE06-D3(BJ)": [-9.6, -5.3, -2.4, -0.3], "ωB97M-V": [-8.4, -4.3, -1.6, 0.4], "spread": [2.1, 1.7, 1.4, 1.3]}}, "log10_rate_per_site_per_second_if_it_were_the_only_reaction": {"r²SCAN+rVV10": [-16.0, -12.2, -9.6, -7.7], "rev-vdW-DF2": [-15.9, -12.2, -9.6, -7.7], "optB88-vdW": [-15.0, -11.4, -9.0, -7.2], "HSE06-D3(BJ)": [-17.0, -13.0, -10.3, -8.3], "ωB97M-V": [-15.7, -12.0, -9.4, -7.6], "spread": [2.0, 1.6, 1.3, 1.1]}}]}, "notes_on_the_results": {"doubts": ["Every OH bridges two Zr, whereas half of those on the like face of HfO₂ are terminal, so the two differ in their sites as well as their cation.", "The fragment is taken as given. By r²SCAN+rVV10 at 250 °C and 10 Pa it forms at 10^-7.0 s⁻¹ for each site.", "D3's coefficients for Ru switch near these structures, by a step of about 0.12 eV for each such atom, so HSE06-D3(BJ)'s values are less sure."]}, "run_times": ["r²SCAN+rVV10 relaxation, with the learned potential PET-MAD choosing the steps, 15 runs (126 to 149 atoms): 77 to 434 s each on 16 vCPUs (AMD EPYC, Intel Xeon).", "r²SCAN+rVV10 single point, with a search for lower electronic states, 31 runs (126 to 149 atoms): 124 to 739 s each on 16 vCPUs (AMD EPYC, Intel Xeon).", "r²SCAN+rVV10 relaxation of a molecule in the DFT code, with the learned potential PET-MAD choosing the steps, 3 runs (2 to 23 atoms): 13 to 55 s each on 8 vCPUs (AMD EPYC).", "r²SCAN+rVV10 single point of a molecule in the DFT code, with a search for lower electronic states, 3 runs (2 to 23 atoms): 17 to 58 s each on 8 vCPUs (AMD EPYC).", "search for the step's paths with the learned potential PET-MAD and D3(BJ), 3 runs (149 atoms): 3,391 to 8,864 s each on 16 vCPUs (AMD EPYC, Intel Xeon).", "first guesses at the step's saddles with the learned potential PET-MAD and D3(BJ), 3 runs (149 atoms): 367 to 831 s each on 16 vCPUs (AMD EPYC, Intel Xeon).", "searches for saddles and their ends with a learned potential, and not DFT, 9 runs (149 atoms): 6 to 566 s each on one shared H100.", "turning groups about their bonds, with no energies, 3 runs: 2 to 3 s each on 4 vCPUs (AMD EPYC).", "checks of the proposed structures with the learned potential PET-MAD and D3(BJ), 3 runs (149 atoms): 218 to 558 s each on 8 vCPUs (AMD EPYC, Intel Xeon).", "r²SCAN+rVV10 search for saddles and their ends in the DFT code, with the learned potential PET-MAD choosing the steps, 4 runs (149 atoms): 993 to 3,989 s each on 32 vCPUs (AMD EPYC, Intel Xeon).", "r²SCAN+rVV10 search for saddles and their ends in the DFT code, with the learned potential PET-MAD choosing the steps, 4 runs (149 atoms): 958 to 3,228 s each on 16 vCPUs (AMD EPYC, Intel Xeon).", "anneals by molecular dynamics, and relaxations with a learned potential, and not DFT, 4 runs (126 to 149 atoms): 49 to 67 s each on one shared H100.", "rev-vdW-DF2 single point of a molecule in the DFT code, with a search for lower electronic states, 3 runs (2 to 23 atoms): 10 to 31 s each on 8 vCPUs (AMD EPYC, Intel Xeon).", "optB88-vdW single point of a molecule in the DFT code, with a search for lower electronic states, 3 runs (2 to 23 atoms): 10 to 34 s each on 8 vCPUs (AMD EPYC).", "HSE06-D3(BJ) single point of a molecule in the DFT code, with a search for lower electronic states, 2 runs (2 atoms): 9 to 28 s each on 8 vCPUs (AMD EPYC, Intel Xeon).", "ωB97M-V single point of a molecule in the DFT code, with a search for lower electronic states, 2 runs (2 atoms): 25 to 63 s each on 8 vCPUs (AMD EPYC, Intel Xeon).", "rev-vdW-DF2 single point, with a search for lower electronic states (147 atoms): 198 s on 16 vCPUs (Intel Xeon).", "optB88-vdW single point, with a search for lower electronic states (147 atoms): 121 s on 16 vCPUs (AMD EPYC).", "HSE06-D3(BJ) single point, with a search for lower electronic states (147 atoms): 1,295 s on 16 vCPUs (Intel Xeon).", "ωB97M-V single point, with a search for lower electronic states (147 atoms): 5,778 s on 16 vCPUs (Intel Xeon).", "rev-vdW-DF2 single points on 4 structures in the DFT code, with a search for lower electronic states, 4 runs (149 atoms): 258 to 652 s each on 16 vCPUs (AMD EPYC, Intel Xeon).", "optB88-vdW single points on 4 structures in the DFT code, with a search for lower electronic states, 4 runs (149 atoms): 290 to 851 s each on 16 vCPUs (Intel Xeon).", "HSE06-D3(BJ) single points on 4 structures in the DFT code, with a search for lower electronic states, 4 runs (149 atoms): 2,189 to 5,657 s each on 16 vCPUs (AMD EPYC, Intel Xeon).", "ωB97M-V single points on 4 structures in the DFT code, with a search for lower electronic states, 3 runs (149 atoms): 7,149 to 10,563 s each on 16 vCPUs (AMD EPYC).", "a run of the DFT code that needed more memory (149 atoms): 3,413 s on 16 vCPUs (AMD EPYC).", "ωB97M-V single points on 4 structures in the DFT code, with a search for lower electronic states (149 atoms): 10,259 s on 32 vCPUs (Intel Xeon).", "HSE06-D3(BJ) single point of a molecule in the DFT code, with a search for lower electronic states (23 atoms): 37 s on 16 vCPUs (AMD EPYC).", "ωB97M-V single point of a molecule in the DFT code, with a search for lower electronic states (23 atoms): 419 s on 16 vCPUs (Intel Xeon).", "r²SCAN+rVV10 force constants by finite differences in the DFT code, 15 runs (126 to 149 atoms): 179 to 3,522 s each on 16 vCPUs (AMD EPYC, Intel Xeon).", "r²SCAN+rVV10 force constants by finite differences in the DFT code, 3 runs (2 to 23 atoms): 25 to 1,102 s each on 8 vCPUs (AMD EPYC)."]}